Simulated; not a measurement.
{"formula": "Fe3Ni4Ga", "space_group": "I4/mmm", "property": "magnetic moments under pressure", "method": {"name": "r²SCAN, from cells of slightly less and more volume with the shape and atoms relaxed, at 0 K", "program": "dft", "known_error": "In our tests of r²SCAN on three strongly magnetic metals, the net moment's fall with pressure was within 12% of the measured one in two of them, but three times too small in YFe₂, and in 29 crystals whose d ln m/d ln V was 1 or more, another meta-GGA found no magnetic order in half, and typically differed by a factor of two in the rest."}, "notes": ["The remaining notes are on the crystal's structure and ground state.", "r²SCAN puts the magnetic metals Cr, Fe and Co too low in energy beside many of their compounds, so one that has been made can seem unstable, most of all where that element is among its competing phases.", "r²SCAN can give a metal moments that are too large, or that the real one lacks, and can choose the wrong order."], "structure": {"cell": {"a": 3.628, "c": 13.883}, "sites": [["Fe", "2a", 0, 0, 0], ["Fe", "4e", 0, 0, 0.2517], ["Ni", "8g", 0, 0.5, 0.1238], ["Ga", "2b", 0, 0, 0.5]], "relaxed_in": "r²SCAN", "starting_structure": "a calculated one from the Alexandria database"}, "values": {"log_moment_slope_with_log_volume": 0.54, "hydrostatic_bulk_modulus_GPa": 186}, "ground_state": {"method": "r²SCAN", "program": "dft", "energy_above_hull_meV_per_atom": 24, "magnetic_order": "ferromagnetic"}, "notes_on_the_results": {"notes": ["With 2% less and more volume (steps of 0.02 in ln V), and the shape and atoms relaxed, in the same magnetic order, the pressure changes by +3.88 and −3.57 GPa, which is a bulk modulus of 186 GPa. Each 1% of volume changes a by 0.37% and c by 0.26%.", "The integral of the spin density's size, which is 1.61 μB per atom, changes by −1.13% when squeezed and by +1.01% when stretched, so d ln m/d ln V is 0.54. The net moment changes by −0.112 and +0.093 μB per formula unit."]}, "run_times": {"this_property": ["r²SCAN relaxation in a fixed cell, 5 runs (8 atoms, 1,125 k-points, spin-polarised): from 10 s (1 step) to 18 s (3 steps) on 16 vCPUs (AMD EPYC), summing to 75 s."]}}